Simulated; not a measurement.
{"formula": "FeCoPt", "space_group": "Imm2", "property": "relaxed structure and formation energy", "method": {"name": "r²SCAN", "program": "our DFT code", "known_error": "On magnetic metals in our tests, it missed measured formation enthalpies by 0.08 eV per atom and volumes by 2% on average. Its competing phases and elements may have used any of our builds. Put on one zero, their energies agreed within 0.13 meV per atom in nine of ten, but about one magnetic run in fifty ended in another state."}, "notes": ["A learned potential took the relaxation's first steps, and DFT finished it. No distortion of lower symmetry was looked for, except any that an order of spins or orbitals brings, so the crystal may be unstable against one.", "The values with spin–orbit coupling rest on a further run, with no atom moved and the spins started along c. All the others leave it out. In our tests on six compounds, our DFT code and VASP differed by 0.01 eV per atom on average in the coupling's effect on the formation energy.", "The hull is built from a list of measured and predicted phases of these elements, in the same method. Most of those were relaxed by a learned potential and then loosely by DFT, which in a few left the potential's cell as it was.", "In our tests the cohesive energies of 22 transition metals missed by 0.4 eV per atom on average, and a compound carries its elements' errors in proportion.", "The states at the Fermi level are averaged over about 0.1 eV.", "The formation energy is relative to ferromagnetic bcc Fe, ferromagnetic fcc Co (lower in r²SCAN than its usual form) and fcc Pt.", "Our list of phases has no other structure of this formula, so none was compared.", "r²SCAN puts the magnetic metals Cr, Fe and Co too low in energy beside many of their compounds, so one that has been made can seem unstable, most of all where that element is among its competing phases. In our tests, the formation energies of CoSb, Co₂P, Zr₂Co, HfCo₂, FeGe, FeSi and Cr₃Si lay about 0.1 to 0.2 eV per atom above measured ones, but those of Pt's alloys with Cr or Fe (CrPt₃, FePt, FePt₃ and Fe₃Pt) lay about as far below.", "r²SCAN can give a metal moments that are too large, or that the real one lacks, and can choose the wrong order."], "caution": "Some of these results are doubtful; see the notes after them.", "values": {"formation_energy_eV_per_atom": -0.203, "energy_above_hull_meV_per_atom": 65, "cohesive_energy_eV_per_atom": 5.23, "band_gap_eV": 0.0, "states_at_fermi_level_per_eV_per_atom": 0.45, "unenhanced_sommerfeld_coefficient_mJ_per_K2_per_mol_of_atoms": 1.06, "density_g_per_cm3": 13.22, "volume_Å3_per_atom": 12.98, "magnetic_order": "ferromagnetic", "kind_of_order_is_decided_in_this_method": true, "net_moment_μB_per_formula_unit": 5.41, "formation_energy_with_spin_orbit_eV_per_atom": -0.193, "band_gap_with_spin_orbit_eV": 0.0, "states_at_fermi_level_with_spin_orbit_per_eV_per_atom": 0.47, "dimensions_of_bonding": 3, "is_polar": true, "nearest_neighbours_Å": {"Fe–Co": 2.44, "Fe–Pt": 2.62}, "neighbours": {"Fe": "4 Co at 2.44 Å, 5 Pt (4 at 2.62 and 1 at 2.88 Å) and 2 Fe at 2.82 Å", "Co": "4 Fe at 2.44 Å, 5 Pt (4 at 2.65 and 1 at 2.83 Å) and 2 Co at 2.82 Å", "Pt": "5 Fe (4 at 2.62 and 1 at 2.88 Å), 5 Co (4 at 2.65 and 1 at 2.83 Å) and 4 Pt (2 at 2.82 and 2 at 3.10 Å)"}, "lowest_mixture_of_other_formulas": [{"formula": "FeCoPt2", "space_group": "P4/mmm", "share_of_atoms": 0.667, "formation_energy_eV_per_atom": -0.293, "structure_is_from": "OQMD"}, {"formula": "FeCo", "space_group": "Pm-3m", "share_of_atoms": 0.333, "formation_energy_eV_per_atom": -0.219, "structure_is_from": "the Materials Project"}], "energy_above_that_mixture_meV_per_atom": 65}, "structure": {"cell": {"a": 2.823, "b": 3.099, "c": 8.9}, "sites": [["Fe", "2a", 0, 0, 0], ["Co", "2a", 0, 0, 0.3591], ["Pt", "2a", 0, 0, 0.6767]], "relaxed_in": "r²SCAN", "before_relaxation": {"source": "a calculated one from the Alexandria database", "space_group": "Imm2", "cell": {"a": 2.688, "b": 3.596, "c": 8.096}, "sites": [["Fe", "2a", 0, 0, 0], ["Co", "2a", 0, 0, 0.3475], ["Pt", "2a", 0, 0, 0.6742]]}}, "notes_on_the_results": {"notes": ["The crystal's relaxation moved far from the starting structure."]}, "run_times": {"relaxation_and_ground_state": ["The learned potential PET-OMat, first guess at the structure, which DFT may not use (3 atoms): 9 s on 4 vCPUs (AMD EPYC).", "Our DFT code, r²SCAN single point, 23 runs: from 9 s (3 atoms, 1,125 k-points, light settings) to 53 s (6 atoms, 600 k-points, spin-polarised, light settings) on 4 vCPUs (Intel Xeon), summing to 11 min.", "Our DFT code, r²SCAN single point (12 atoms, 576 k-points, spin-polarised, light settings): 30 s on 16 vCPUs (Intel Xeon).", "Our DFT code, r²SCAN relaxation, 2 runs (3 atoms, spin-polarised): 61 s (1,125 k-points, 11 steps) and 61 s (972 k-points, 6 steps) on 4 vCPUs (Intel Xeon).", "Our DFT code, r²SCAN relaxation, 8 runs (spin-polarised): from 11 s (6 atoms, 480 k-points, 2 steps) to 57 s (3 atoms, 6,480 k-points, 8 steps) on 16 vCPUs (Intel Xeon), summing to 4.2 min.", "Our DFT code, r²SCAN single point with band energies (3 atoms, 6,480 k-points, bands at 959 k-points, spin-polarised): 32 s on 16 vCPUs (Intel Xeon).", "Our DFT code, r²SCAN single point with density of states (3 atoms, 4,000 k-points, spin-polarised): 33 s on 16 vCPUs (Intel Xeon).", "Our DFT code, r²SCAN+SOC single point with density of states (3 atoms, 4,000 k-points): 50 s on 16 vCPUs (Intel Xeon).", "Together these used 2.6 vCPU-hours."]}}